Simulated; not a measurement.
{"formula": "Cr3Pt", "space_group": "Pm-3n", "property": "altermagnetism and spin splitting", "method": {"name": "r²SCAN", "program": "dft", "known_error": "Its classing of a given order agreed with a second analysis for all 137 antiferromagnets in our tests, so it is as sure as the calculated order and structure."}, "notes": ["The values leave out spin–orbit coupling.", "The remaining notes are on the crystal's structure and ground state.", "r²SCAN puts the magnetic metals Cr, Fe and Co too low in energy beside many of their compounds, so one that has been made can seem unstable, most of all where that element is among its competing phases.", "r²SCAN can give a metal moments that are too large, or that the real one lacks, and can choose the wrong order.", "r²SCAN's large moments on Cr made several metals' volumes over 5% too large in our tests."], "caution": "The crystal's structure or ground state is in some doubt; see the notes after the results.", "structure": {"cell": {"a": 4.814}, "sites": [["Cr", "6c", 0.25, 0, 0.5], ["Pt", "2a", 0, 0, 0]], "relaxed_in": "r²SCAN", "starting_structure": "a measured one from the Crystallography Open Database"}, "values": {"is_altermagnet": false, "largest_spin_moment_within_a_sphere_μB": 2.64}, "ground_state": {"method": "r²SCAN", "program": "dft", "energy_above_hull_meV_per_atom": 93, "magnetic_order": "antiferromagnetic"}, "notes_on_the_results": {"notes": ["In the calculated order, spins are opposed in all of the Cr–Cr pairs at 2.41 Å and in half at 2.95 Å. The real crystal's pattern can be another.", "It isn't an altermagnet, since an inversion takes one spin's atoms to the other's, which makes the two spins' bands the same at every k-point. None of the orders that were searched is one.", "The remaining notes are on the crystal's structure and ground state.", "Its volume ends 7% larger than in the measured structure from which it began, which is beyond the usual error.", "In its magnetic order, a distortion strains the crystal by up to 0.5% and shifts atoms by up to 0.02 Å, which is averaged out in the structure that is given."]}}